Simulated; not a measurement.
{"formula": "Rb8Au5Br", "space_group": "I-4", "property": "Mössbauer parameters", "of": {"nucleus": "197Au"}, "method": {"name": "r²SCAN", "program": "dft", "known_error": "Those of linear gold(I) were 11 to 38% too small, and those of square-planar gold(III) up to 1.9 mm/s off, most of all where the measured one is near zero."}, "notes": ["Spin–orbit coupling is left out, which can move the gradients at and beside Au. In our tests it moved some heavy elements' by next to nothing, and Bi's in Bi₂Se₃ by over half.", "The line was fitted to shifts from −1.47 to +2.45 mm/s, so one outside that range may be further off."], "structure": {"cell": {"a": 10.363, "c": 10.33}, "sites": [["Rb", "8g", 0.0735, 0.1753, 0.2987], ["Rb", "8g", 0.0753, 0.3248, 0.9475], ["Au", "2a", 0, 0, 0], ["Au", "8g", 0.127, 0.2499, 0.622], ["Br", "2c", 0, 0.5, 0.25]], "relaxed_in": "r²SCAN", "starting_structure": "a calculated one from the Alexandria database"}, "values": {"sites": {"Au1": {"isomer_shift_mm_per_s": null, "quadrupole_splitting_mm_per_s": 0.14, "Vzz_1e21_V_per_m2": 1.36, "asymmetry": 0, "Vzz_axis": "along c"}, "Au2": {"isomer_shift_mm_per_s": null, "quadrupole_splitting_mm_per_s": 0.37, "Vzz_1e21_V_per_m2": 3.51, "asymmetry": 0.16, "Vzz_axis": "at 54° to its shortest bond (to Rb)"}}}, "ground_state": {"method": "r²SCAN", "program": "dft", "energy_above_hull_meV_per_atom": 36, "magnetic_order": "none"}, "notes_on_the_results": {"notes": ["The parameters are for atoms at rest. Velocities are for the γ ray of 77.3 keV. The splitting has the sign of eQVzz, for the ground level's tabulated quadrupole moment Q of +547 mb (Stone, IAEA, INDC(NDS)-0833, 2021). A site's number counts its element's sites in the structure's order.", "At Au1 the isomer shift comes out as +7.68 mm/s.", "At Au2 the isomer shift comes out as +7.83 mm/s.", "By Löwdin's projections in the DFT code, Au1's d orbitals hold 9.95 electrons, and dxy + dx²−y² − (dxz + dyz)/2 − dz² is 0.00, with z along the axis of Vzz; Au2's d orbitals hold 9.95 electrons, and dxy + dx²−y² − (dxz + dyz)/2 − dz² is 0.00, with z along the axis of Vzz. These counts move charge from anions to cations, so they compare only between sites with like neighbours, and to about 0.03 electron. A positive imbalance makes Vzz more positive, but uneven p orbitals, which aren't counted, often outweigh it.", "The isomer shift is against a source in Pt, from the density at the nucleus by a straight line that is fitted to the measured shifts of 12 sites. It misses those by nearly a fifth of their range, so the shift isn't given as a value.", "The remaining notes are on the crystal's structure and ground state.", "The ground state's Fermi level lies about 0.2 eV above a gap of about 2.9 eV, with 2 electrons between them for every 14 atoms."]}, "run_times": {"this_property": ["r²SCAN single point with electric field gradients (14 atoms, 7×7×7 k-mesh): 2.2 min on 4 vCPUs (Intel Xeon).", "r²SCAN single point with electric field gradients on a coarser k-mesh as a check (14 atoms, 192 k-points): 45 s on 4 vCPUs (Intel Xeon).", "r²SCAN single point (14 atoms, 192 k-points): 33 s on 16 vCPUs (Intel Xeon).", "Together these used 21 vCPU-minutes."]}}